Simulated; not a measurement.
{"formula": "Sc6Ga2Al", "space_group": "Immm", "property": "orbital make-up of the electronic states", "method": {"name": "r²SCAN, with Löwdin's projections of the states", "program": "our DFT code", "known_error": "In our tests on 61 crystals, our DFT code and VASP agreed within 0.05 eV on a centre and 1 point on a share nine times in ten, but another choice of orbitals often changes a share by 10 to 60% of itself, and typically moves a centre by 0.1 eV, or by 0.3 for an early metal's d and 0.7 for a metal's p."}, "notes": ["Our DFT code projects the states on free atoms' orbitals, made orthogonal by Löwdin's method, and our own script averages over energy, so counts and shares are approximate.", "A shell's centre is the mean energy of the middle 80% of its filled states, over all its element's atoms, and its marks are the means around their 10% and 90% points. Its count includes its share of the bonds, so a formally empty shell has one too.", "Energies are from the Fermi level, and states are counted down to −17 eV. A shell may have gaps between its marks, so its centre is a mean and needn't be a level. Weight in a distant band can pull a mark far out, and the centre too.", "Densities of states are of both spins, and are converged to about 5%, except beside narrow peaks and in dips. Those at the Fermi level are averaged over about 0.1 eV, so beside a steep edge they take in its tail.", "The rest of the states lies in shells that aren't named, such as most elements' outer s, or in no orbital, as between the atoms. Most metals' empty p shells aren't projected on, so their neighbours' counts and shares take in part of that weight.", "The d shell of Sc is wide enough to take in part of the neighbours' states, so its weight in the filled states and at the Fermi level can be too high."], "values": {"filled_shells": {"Sc 3d": {"electrons_per_atom": 1.8, "centre_eV": -1.18, "lower_mark_eV": -3.8, "upper_mark_eV": -0.3}, "Ga 4s": {"electrons_per_atom": 1.2, "centre_eV": -6.53, "lower_mark_eV": -8.2, "upper_mark_eV": -3.2}, "Ga 4p": {"electrons_per_atom": 2.8, "centre_eV": -2.04, "lower_mark_eV": -5.0, "upper_mark_eV": -0.6}, "Al 3p": {"electrons_per_atom": 2.8, "centre_eV": -1.89, "lower_mark_eV": -3.8, "upper_mark_eV": -0.8}}, "states_at_the_fermi_level_per_eV_per_atom": 0.52, "mean_states_per_eV_per_atom_in_ranges_from_the_fermi_level": {"−1.5 to 0 eV": 0.91, "−0.3 to 0 eV": 0.52, "0 to 0.3 eV": 0.88, "0 to 1.5 eV": 1.1}, "shares_at_the_fermi_level_percent": {"Sc 3d": 80, "Ga 4p": 8, "Al 3p": 2, "the rest": 10}, "states_at_the_fermi_level_per_eV_per_atom_of_its_element": {"Sc 3d": 0.62, "Ga 4s": 0.008, "Ga 4p": 0.18, "Al 3p": 0.077}}, "structure": {"cell": {"a": 8.822, "b": 8.966, "c": 9.856}, "sites": [["Sc", "8l", 0, 0.2049, 0.1799], ["Sc", "8m", 0.3026, 0, 0.2435], ["Sc", "8n", 0.3175, 0.2755, 0], ["Ga", "4e", 0.1554, 0, 0], ["Ga", "4i", 0, 0, 0.3757], ["Al", "2b", 0, 0.5, 0.5], ["Al", "2d", 0.5, 0, 0.5]], "relaxed_in": "r²SCAN", "starting_structure": "a calculated one from the Alexandria database"}, "ground_state": {"method": "r²SCAN", "program": "our DFT code", "energy_above_hull_meV_per_atom": 23, "magnetic_order": "none"}, "notes_on_the_results": {"notes": ["Within 1.5 eV of the Fermi level the density of states, per eV and atom and averaged over about 0.1 eV, is highest (1.46) at +1.45 eV. Within 1.5 eV of the Fermi level it is lowest (0.45) at −0.10 eV."]}, "run_times": {"this_property": ["Our DFT code, r²SCAN single point with density of states (18 atoms, 6×6×6 k-mesh, 11×11×11 k-mesh for the density of states): 70 s on 16 vCPUs (AMD EPYC)."]}}